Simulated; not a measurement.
{"title": "On ScF₃(100) at its fivefold site, one Sc atom takes 1 NMe₃", "sort": "ligand addition", "process": "A model of a step in thermal atomic layer etching. Materials and reagents are varied systematically, so this pair needn't be a known or workable etch.", "surface": "ScF₃(100) at its fivefold site. The reacting atom is one of the top Sc atoms, chosen for its low coordination. It starts with 5 F as neighbours, of which no F is terminal.", "notation": "Each energy is that of its equation's right side less the left, so it's negative where energy is released. What isn't in square brackets is a gas. NMe₃ is trimethylamine.", "series": [{"series": "On fluorides and fluorinated surfaces, a metal atom takes 1 NMe₃", "what_changes": "the surface", "here": "ScF₃(100) at its fivefold site"}, {"series": "On ScF₃(100) at its fivefold site, one Sc atom takes 1 of a neutral base", "what_changes": "the ligand", "here": "NMe₃"}, {"series": "On ScF₃(100) at its fivefold site, one Sc atom takes one NMe₃ after another", "what_changes": "their number", "here": 1}], "method": {"slab": "The slab was cut from the crystal, at r²SCAN+rVV10's lattice, as a stoichiometric and nonpolar one whose ending the learned potential PET-MAD chose. Both its sides were relaxed in r²SCAN+rVV10 before its lowest atoms were held. For this record DFT relaxed all but the 35 held atoms of the slab's 120 (Sc₃₀F₉₀), in a periodic cell of 12.72 by 12.72 Å at 90° (1.62 nm²) that is 32.5 Å high.", "dft": "Plane-wave PAW DFT in our DFT code, with a cutoff of 570 eV (around which the plane waves fade out), the Γ point alone, Gaussian smearing of 0.02 eV and a dipole correction. Each gas is one molecule in a box, at the same cutoff. Structures were converged on r²SCAN+rVV10's own forces, to 0.03 eV/Å unless a doubt says otherwise, by our optimiser, in which a learned potential only chooses the next point. Each energy is then a single point with a search for lower electronic states, magnetic ones included. The values in HSE06-D3(BJ), rev-vdW-DF2, RPBE and ωB97M-V are such single points on r²SCAN+rVV10's structures, and not those methods' own minima or saddles. RPBE has no dispersion term, so can put a state that dispersion binds, as it does a large adsorbed molecule, far too high.", "search": "Each changed surface was searched with the potential PET-MAD-S 1.6, learned from r²SCAN without spin, with D3(BJ) added, in 144 to 528 relaxations from random starts, short hot dynamics, ligands placed anew and hops of anions. Only forms in which every ligand is whole and bonded to the reacting atom, and no other metal atom has moved by over 1.6 Å, were counted. Those counts include a deeper search, from new starts and with more moves of anions, for the surface without its Sc atom and 3 F. The vacancy was also searched without the limit on moves. More starts were then made from these states' forms and their relatives' (with other ligands, or more or fewer, on this slab or a like one), and most were first relaxed and ranked with a second learned potential. Such a start led DFT to the given form of [the surface without its Sc atom and 3 F] and [the surface without its Sc atom and 3 F, with its other metal atoms free to change sites]. This record's counts and times leave out that ranking, and the starts that weren't kept. Molecules' shapes and spins were searched with the learned potential OrbMol-v2. DFT relaxed the lowest one or few of each, and its own lowest is given. A lower form may exist.", "crystal": "The bulk crystal is ScF₃ in the space group Pm-3m, relaxed in r²SCAN+rVV10, with a 5×5×5 mesh of k-points."}, "known_errors": ["This sort of step hasn't been checked against measurements on surfaces.", "A search with twice the effort and another seed led DFT to a form of one of the changed surfaces over 0.1 eV lower in 11 of 46 repeated cases (by up to 1.33 eV). Those repeats were made without any deeper search. On halides, slabs with 1.5 to 2.1 times the atoms changed 12 cases' energies by 0.076 eV on average (2.1% of their mean size), and by at most 0.22. VASP, on the same structures and where it found the same total moments, changed 26 cases' energies by 0.035 eV on average (1.3% of their mean size), and by at most 0.18. A finer k-mesh changed 24 cases' energies by 0.007 eV on average (0.2% of their mean size), and by at most 0.08.", "With two or more ligands on the atom, one search alone can miss a far lower form. ", "Molecules and crystals passed our check of the changes between like cases, against measured or tabulated enthalpies, which include the vibrations that these energies lack. r²SCAN+rVV10's mean errors, with their shares of the enthalpies' mean size, were 0.17 eV (5%) for 19 sublimations of halides, 0.10 eV (9%) for 13 gaseous dimers and adducts, 0.31 eV (33%) for 9 gas reactions that each exchange two to four F for Cl (half of it from InF₃ alone) and 0.33 eV (35%) for 4 reactions that form gaseous acetylacetonates. In the first two groups its values mostly lie above the enthalpies. On r²SCAN+rVV10's structures the four shares were 4, 8, 50 and 52% in HSE06-D3(BJ); 11, 10, 39 and 46% in rev-vdW-DF2; 43, 42, 41 and 53% in RPBE; 4, 5, 35 and 24% in ωB97M-V.", "Energies are electronic ones, extrapolated to no smearing, with no zero-point, thermal or entropy terms and no spin–orbit coupling. They hold for this slab and coverage, and the slab's size wasn't varied for this case.", "These are differences between minima. No barrier was calculated, nor any decomposition of the ligands, and each gas is the one written molecule, though some would condense or form larger ones."], "doubts": ["Some of these results are doubtful; see the notes after them."], "values": [{"quantity": "energy to take up the last ligand", "definition": "[the starting surface] + NMe₃ → [the surface with 1 NMe₃ on its Sc atom]", "eV": {"r²SCAN+rVV10": -1.79, "HSE06-D3(BJ)": -1.7, "rev-vdW-DF2": -1.52, "RPBE": -0.54, "ωB97M-V": -1.81}, "agreement": "The 4 methods with dispersion agree on the sign, and span 0.29 eV, or 16% of r²SCAN+rVV10's value. RPBE, without dispersion, has the same sign as r²SCAN+rVV10."}, {"quantity": "energy for the atom to leave with its ligands", "definition": "[the surface with 1 NMe₃ on its Sc atom] → [the surface without its Sc atom and 3 F] + ScF₃(NMe₃)", "eV": {"r²SCAN+rVV10": 5.1, "HSE06-D3(BJ)": 5.58, "rev-vdW-DF2": 4.7, "RPBE": 3.9, "ωB97M-V": 5.21}, "agreement": "The 4 methods with dispersion agree on the sign, and span 0.88 eV, or 17% of r²SCAN+rVV10's value. RPBE, without dispersion, has the same sign as r²SCAN+rVV10."}, {"quantity": "energy for the atom to leave as its plain halide", "definition": "[the starting surface] → [the surface without its Sc atom and 3 F] + ScF₃", "eV": {"r²SCAN+rVV10": 5.04, "HSE06-D3(BJ)": 5.53, "rev-vdW-DF2": 4.78, "RPBE": 4.57, "ωB97M-V": 5.09}, "agreement": "The 4 methods with dispersion agree on the sign, and span 0.75 eV, or 15% of r²SCAN+rVV10's value. RPBE, without dispersion, has the same sign as r²SCAN+rVV10."}, {"quantity": "energy of the whole removal from this site", "definition": "[the starting surface] + NMe₃ → [the surface without its Sc atom and 3 F] + ScF₃(NMe₃)", "eV": {"r²SCAN+rVV10": 3.31, "HSE06-D3(BJ)": 3.89, "rev-vdW-DF2": 3.18, "RPBE": 3.36, "ωB97M-V": 3.4}, "agreement": "The 4 methods with dispersion agree on the sign, and span 0.71 eV, or 21% of r²SCAN+rVV10's value. RPBE, without dispersion, has the same sign as r²SCAN+rVV10."}, {"quantity": "energy of the vacancy's healing", "definition": "[the surface without its Sc atom and 3 F] → [the surface without its Sc atom and 3 F, with its other metal atoms free to change sites]", "eV": {"r²SCAN+rVV10": -0.47, "HSE06-D3(BJ)": -0.46, "rev-vdW-DF2": -0.44, "ωB97M-V": -0.5}}, {"quantity": "energy of the whole removal from the bulk crystal", "definition": "[one Sc atom's share of the bulk crystal] + NMe₃ → ScF₃(NMe₃)", "eV": {"r²SCAN+rVV10": 2.04, "HSE06-D3(BJ)": 2.06, "rev-vdW-DF2": 1.67, "RPBE": 1.27, "ωB97M-V": 2.1}, "agreement": "The 4 methods with dispersion agree on the sign, and span 0.43 eV, or 21% of r²SCAN+rVV10's value. RPBE, without dispersion, has the same sign as r²SCAN+rVV10."}], "notes": ["The energies of leaving and removal are to the vacancy at the atom's own site. Adding the energy of healing gives them once its neighbours have moved. The healed form includes a wider rearrangement of the slab."], "states": {"about": "All of these are r²SCAN+rVV10's, unless a key names another method. An atom's number is its place in the cell, and a bonded neighbour is any atom within about 1.3 times the sum of the covalent radii. A slab's gap and edges are those of the whole thin slab at its k-points, surface states and underside included, so they aren't the material's own. Where a molecule has no bound empty level, its LUMO is a state of its box. The dipole is the whole cell's, and is positive where its positive end is on top. Numbers differ from state to state. Positions are those of the reacting atom, its ligands and their bonded neighbours, or of the atoms around a vacancy, with the vacuum along +z.", "each": [{"state": "the starting surface", "formula": "Sc₃₀F₉₀", "bonded_neighbours_Å": {"Sc23": "F70 1.92, F97 1.98, F98 1.99, F99 1.99, F92 1.99"}, "bonds_that_tie_it_to_the_surface_Å": {"Sc23": [1.92, 1.98, 1.99, 1.99, 1.99]}, "bader_charges_e": {"Sc23": 2.27}, "gap_eV": {"r²SCAN+rVV10": 5.96, "HSE06-D3(BJ)": 7.66}, "band_edges_from_the_vacuum_eV": {"r²SCAN+rVV10": {"highest_filled": -10.08, "lowest_empty": -4.12}, "HSE06-D3(BJ)": {"highest_filled": -11.18, "lowest_empty": -3.52}}, "dipole_e_Å": 0.01, "positions_Å": "Sc23 8.91 1.27 15.91; F70 8.82 1.41 13.99; F92 10.78 0.63 16.08; F97 9.55 3.12 16.28; F98 7.06 1.87 16.30; F99 8.31 -0.61 16.11"}, {"state": "the surface with 1 NMe₃ on its Sc atom", "formula": "Sc₃₀C₃H₉NF₉₀", "other_starts_relaxed_by_dft_lie_higher_by_eV": [0.04], "bonded_neighbours_Å": {"Sc23": "F92 2.01, F99 2.01, F98 2.02, F97 2.02, F70 2.03, N121 2.33"}, "bonds_that_tie_it_to_the_surface_Å": {"Sc23": [2.01, 2.01, 2.02, 2.02, 2.03]}, "ligands'_bonds_to_metal_atoms_Å": ["NMe₃: N121–Sc23 2.33"], "rise_from_its_starting_place_Å": 0.19, "bader_charges_e": {"Sc23": 2.26, "N121": -1.11, "sum over the ligands": 0.13}, "gap_eV": {"r²SCAN+rVV10": 4.21, "HSE06-D3(BJ)": 5.57}, "band_edges_from_the_vacuum_eV": {"r²SCAN+rVV10": {"highest_filled": -7.65, "lowest_empty": -3.45}, "HSE06-D3(BJ)": {"highest_filled": -8.4, "lowest_empty": -2.83}}, "dipole_e_Å": 0.6, "positions_Å": "Sc23 8.92 1.24 16.09; F70 8.87 1.33 14.07; F92 10.83 0.61 16.04; F97 9.54 3.15 16.20; F98 7.01 1.89 16.20; F99 8.27 -0.67 16.05; N121 9.03 1.01 18.41; C122 9.67 -0.26 18.83; C123 7.67 1.05 18.99; C124 9.82 2.12 18.99; H125 9.08 -1.10 18.46; H126 9.69 -0.31 19.92; H127 10.69 -0.30 18.46; H128 7.19 2.00 18.77; H129 7.08 0.23 18.57; H130 7.72 0.92 20.07; H131 9.90 2.00 20.07; H132 9.36 3.08 18.77; H133 10.83 2.10 18.57"}, {"state": "NMe₃", "formula": "C₃H₉N", "bader_charges_e": {"N1": -1.03}}, {"state": "the surface without its Sc atom and 3 F", "formula": "Sc₂₉F₈₇", "other_starts_relaxed_by_dft_lie_higher_by_eV": [0.4, 0.5, 0.62, 0.79], "bonded_neighbours_Å": {"Sc13": "F39 1.91, F69 2.00, F68 2.00, F70 2.00, F61 2.01", "Sc25": "F100 1.99, F109 2.03, F77 2.04, F90 2.04, F99 2.08, F101 2.21", "Sc23": "F97 2.00, F108 2.01, F95 2.02, F71 2.03, F92 2.11, F96 2.16", "Sc24": "F74 1.98, F98 2.00, F94 2.00, F108 2.13, F97 2.13, F99 2.14", "Sc28": "F86 2.00, F105 2.01, F106 2.03, F89 2.04, F109 2.11, F100 2.14", "F95": "Sc23 2.02, Sc22 2.11", "F90": "Sc25 2.04, Sc29 2.09"}, "gap_eV": {"r²SCAN+rVV10": 5.6, "HSE06-D3(BJ)": 7.32}, "dipole_e_Å": 0.18, "positions_Å": "Sc13 8.92 1.25 11.89; Sc23 7.74 -3.77 15.88; Sc24 6.18 -6.68 15.83; Sc25 3.96 2.60 15.89; Sc28 1.01 4.07 15.81; F90 2.55 1.25 15.30; F95 9.05 -5.18 15.27"}, {"state": "ScF₃(NMe₃)", "formula": "ScC₃H₉NF₃", "bonded_neighbours_Å": {"Sc1": "F2 1.87, F3 1.87, F4 1.87, N5 2.24"}, "bader_charges_e": {"Sc1": 2.12, "F2": -0.75, "F3": -0.75, "F4": -0.75, "N5": -1.11}, "homo_lumo_gap_eV": {"r²SCAN+rVV10": 6.82, "HSE06-D3(BJ)": 7.74}, "positions_Å": "Sc1 8.29 9.03 10.08; F2 6.43 8.84 10.11; F3 9.34 7.75 10.95; F4 9.01 10.73 9.79; N5 8.60 8.26 8.00; C6 7.86 9.13 7.07; C7 8.10 6.88 7.94; C8 10.04 8.30 7.70; H9 6.80 9.11 7.33; H10 7.98 8.79 6.04; H11 8.23 10.15 7.16; H12 8.23 6.47 6.93; H13 7.04 6.88 8.19; H14 8.64 6.27 8.66; H15 10.24 7.93 6.69; H16 10.57 7.68 8.42; H17 10.40 9.33 7.79"}, {"state": "ScF₃", "formula": "ScF₃", "bonded_neighbours_Å": {"Sc1": "F3 1.84, F4 1.84, F2 1.84"}, "bader_charges_e": {"Sc1": 2.16, "F4": -0.72}}, {"state": "the surface without its Sc atom and 3 F, with its other metal atoms free to change sites", "formula": "Sc₂₉F₈₇", "other_starts_relaxed_by_dft_lie_higher_by_eV": [0.77, 0.79, 0.99, 1.0, 1.0, 1.1, 1.26], "bonded_neighbours_Å": {"Sc29": "F69 1.92, F96 1.96, F97 2.02, F91 2.02, F95 2.12", "F95": "Sc22 2.11, Sc29 2.12", "F69": "Sc29 1.92, Sc13 2.10", "F97": "Sc29 2.02, Sc23 2.17", "F96": "Sc29 1.96, Sc25 2.12", "F91": "Sc29 2.02, Sc26 2.12", "Sc26": "F81 1.95, F103 2.03, F104 2.04, F98 2.08, F109 2.09, F91 2.12", "Sc21": "F63 1.96, F105 2.04, F93 2.07, F107 2.10, F108 2.10, F92 2.10"}, "gap_eV": {"r²SCAN+rVV10": 5.53, "HSE06-D3(BJ)": 7.13}, "dipole_e_Å": 1.14}]}, "notes_on_the_results": {"doubts": ["In the surface without its Sc atom and 3 F, 3 atoms that lay over 6 Å from the site have moved by over 0.9 Å, so its energy includes a wider rearrangement, and may depend on the cell.", "Against the bulk crystal the vacancy costs 1.28 eV in r²SCAN+rVV10 but 1.83 in HSE06-D3(BJ), so its form may be peculiar to the former."]}, "run_times": ["r²SCAN+rVV10 relaxation in our DFT code, with the learned potential PET-MAD choosing the steps, 17 runs (116 to 133 atoms): 44 to 144 s each on 16 vCPUs (AMD EPYC, AMD EPYC 9755, Intel Xeon).", "r²SCAN+rVV10 single point in our DFT code, with a search for lower electronic states, 17 runs (116 to 133 atoms): 87 to 317 s each on 16 vCPUs (AMD EPYC, AMD EPYC 9755, Intel Xeon).", "search for low forms with the learned potential PET-MAD and D3(BJ), 3 runs (116 to 133 atoms): 1,313 to 2,608 s each on 16 vCPUs (AMD EPYC, Intel Xeon).", "search for low forms with the learned potential PET-MAD and D3(BJ), 3 runs (116 to 120 atoms): 1,536 to 3,007 s each on 32 vCPUs (AMD EPYC).", "rev-vdW-DF2 single point in our DFT code, with a search for lower electronic states, 4 runs (116 to 133 atoms): 55 to 125 s each on 16 vCPUs (AMD EPYC, AMD EPYC 9755, Intel Xeon 6975P-C).", "RPBE single point in our DFT code, with a search for lower electronic states, 4 runs (116 to 133 atoms): 38 to 95 s each on 16 vCPUs (AMD EPYC, AMD EPYC 9755).", "HSE06-D3(BJ) single point in our DFT code, with a search for lower electronic states, 4 runs (116 to 133 atoms): 18 to 24 s each on one H100.", "ωB97M-V single point in our DFT code, with a search for lower electronic states (120 atoms): 54 s on one H200.", "ωB97M-V single point in our DFT code, with a search for lower electronic states, 3 runs (116 to 133 atoms): 52 to 61 s each on one H100.", "search for a molecule's low forms with the learned potential OrbMol-v2, 3 runs (4 to 17 atoms): 13 to 48 s each on 8 vCPUs (AMD EPYC).", "r²SCAN+rVV10 relaxation of a molecule in our DFT code, with the learned potential OrbMol-v2 choosing the steps, 3 runs (4 to 17 atoms): 16 to 53 s each on 16 vCPUs (AMD EPYC, Intel Xeon).", "r²SCAN+rVV10 single point of a molecule in our DFT code, with a search for lower electronic states, 3 runs (4 to 17 atoms): 37 to 92 s each on 8 vCPUs (AMD EPYC).", "rev-vdW-DF2 single point of a molecule in our DFT code, with a search for lower electronic states, 3 runs (4 to 17 atoms): 20 to 44 s each on 8 vCPUs (AMD EPYC).", "RPBE single point of a molecule in our DFT code, with a search for lower electronic states, 3 runs (4 to 17 atoms): 9 to 29 s each on 8 vCPUs (AMD EPYC).", "HSE06-D3(BJ) single point of a molecule in our DFT code, with a search for lower electronic states, 2 runs (4 to 13 atoms): 24 to 30 s each on 8 vCPUs (AMD EPYC).", "ωB97M-V single point of a molecule in our DFT code, with a search for lower electronic states, 2 runs (4 to 13 atoms): 60 to 89 s each on 8 vCPUs (AMD EPYC).", "HSE06-D3(BJ) single point of a molecule in our DFT code, with a search for lower electronic states (17 atoms): 62 s on 16 vCPUs (AMD EPYC 9755).", "ωB97M-V single point of a molecule in our DFT code, with a search for lower electronic states (17 atoms): 104 s on 16 vCPUs (AMD EPYC).", "r²SCAN+rVV10 single point of the bulk crystal in our DFT code, with a search for lower electronic states (4 atoms): 5 s on 16 vCPUs (AMD EPYC).", "rev-vdW-DF2 single point of the bulk crystal in our DFT code, with a search for lower electronic states (4 atoms): 4 s on 16 vCPUs (AMD EPYC).", "RPBE single point of the bulk crystal in our DFT code, with a search for lower electronic states (4 atoms): 5 s on 16 vCPUs (AMD EPYC).", "HSE06-D3(BJ) single point of the bulk crystal in our DFT code, with a search for lower electronic states (4 atoms): 13 s on one H200.", "ωB97M-V single point of the bulk crystal in our DFT code, with a search for lower electronic states (4 atoms): 16 s on one H200."]}